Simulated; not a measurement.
{"material": "PtSSe on In₂Se₃-oct", "family": "stacked monolayers of unlike semiconductors", "design": {"first": "In2Se3-oct", "second": "PtSSe"}, "what": "The band offsets of one monolayer on another. The barrier for an electron is the second sheet's conduction edge less the first's, and for a hole the first's valence edge less the second's. Where a sheet's two faces are of different elements, the one named last faces the other sheet. A polar sheet's free structure may be given either way up. No sheet's stability was tested. Structures are Cartesian, in Å.", "method": "Each free sheet is relaxed in r²SCAN+rVV10 within its structure type, after a rough relaxation in PBEsol. Its band edges against the vacuum are HSE06's, with r²SCAN's shift by spin–orbit coupling. A slightly strained common cell, relaxed in r²SCAN+rVV10, adds the dipole that joining makes. It stands for a twisted or incommensurate stack, on which the spacing and binding depend. The sheets' mixing of states and screening of each other are left out, as are excitons, and an alloy is one ordered cell. All is in VASP, without spin polarisation.", "check_against_measurements": {"summary": "No barrier for electrons was scored against a measurement in this family. Five between dichalcogenides of Mo, W or Pt were missed by 0.07 eV on average (Baranowski 2017, Li 2021, Catanzaro 2023, Zhao 2024, Zhang 2025). The one that was found for another sheet, from MoS₂ into BN, is converted from two measurements for holes that disagree (Xing 2020, Huberich 2026), and the calculation is 1.3 eV under their mean. The barrier for holes failed its check, mostly through doubtful measurements that it missed by up to 2.8 eV, as from WSe₂ into SnS₂ (Zribi 2019). It was 0.4 to 0.5 eV too small into BN from three dichalcogenides (Ulstrup 2019, Sushko 2020, Magorrian 2022), and 0.4 too large from MoSe₂ into PbI₂ (Xiao 2020). From WS₂ into GaS it is 0.97 eV, against 0.58 for stoichiometric GaS and 0.92 for a sulphur-poor film (Lu 2021). The least change below is a guess from those misses. No binding energy was checked.", "properties": {"barrier for electrons": {"bar": "unchecked", "least_change_taken_as_resolved": "0.6 eV"}}, "failed": {"barrier for holes": "an error in a change of 1.12 eV, against a bar of 0.35 and 1.07 for predicting no change, mostly through three doubtful measurements among nine"}}, "first": {"name": "In2Se3-oct", "formula": "In2Se3", "structure_type": "the polar α form, whose octahedral In is nearer the other sheet for oct, and whose tetrahedral In for tet", "edges_against_the_facing_vacuum_eV": {"r2SCAN": {"valence": -6.705, "conduction": -5.499}, "HSE06": {"valence": -6.989, "conduction": -5.432}, "HSE06_with_spin_orbit_shift": {"valence": -6.934, "conduction": -5.43}}, "edges_in_this_cell's_zone": ["Γ", "Γ"], "gap_eV": 1.504, "least_direct_gap_eV": 1.504, "vacuum_rise_from_far_to_facing_side_eV": 1.433, "before_relaxing": {"symbols": ["Se", "In", "Se", "In", "Se"], "cell": [[4.0348, 0.0, 0.0], [-2.0174, 3.494239, 0.0], [0.0, 0.0, 20.217328]], "positions": [[0.0, 0.0, 7.0], [0.0, 2.329493, 8.199109], [0.0, 2.329493, 10.819109], [2.0174, 1.164746, 12.018218], [0.0, 0.0, 13.217328]]}, "relaxed": {"symbols": ["Se", "In", "Se", "In", "Se"], "cell": [[4.032916, 0.0, 0.0], [-2.016458, 3.492607, 0.0], [0.0, 0.0, 20.744168]], "positions": [[0.0, 0.0, 7.0], [-0.0, 2.328405, 8.237844], [-0.0, 2.328405, 10.748834], [2.016458, 1.164202, 12.42927], [0.0, 0.0, 13.744168]]}}, "second": {"name": "PtSSe", "formula": "PtSeS", "structure_type": "octahedra, like CdI₂", "edges_against_the_facing_vacuum_eV": {"r2SCAN": {"valence": -5.9, "conduction": -4.115}, "HSE06": {"valence": -6.179, "conduction": -3.911}, "HSE06_with_spin_orbit_shift": {"valence": -6.042, "conduction": -3.931}}, "edges_in_this_cell's_zone": ["Γ", "0.45 Å⁻¹ from Γ"], "gap_eV": 2.111, "least_direct_gap_eV": 2.29, "vacuum_rise_from_far_to_facing_side_eV": -0.744, "before_relaxing": {"symbols": ["S", "Pt", "Se"], "cell": [[3.4463, 0.0, 0.0], [-1.72315, 2.984583, 0.0], [0.0, 0.0, 16.970596]], "positions": [[-0.0, 1.989722, 7.0], [0.0, 0.0, 8.359818], [1.72315, 0.994861, 9.970596]]}, "relaxed": {"symbols": ["S", "Pt", "Se"], "cell": [[3.606292, 0.0, 0.0], [-1.803146, 3.12314, 0.0], [0.0, 0.0, 16.576884]], "positions": [[-0.0, 2.082093, 7.0], [-0.0, 0.0, 8.224162], [1.803146, 1.041047, 9.576884]]}}, "alignment": "type II, with electrons in In₂Se₃-oct and holes in PtSSe, 0.71 eV apart", "barriers_from_first_into_second_eV": {"electron": 1.406, "hole": -0.799}, "stack": {"principal_strains": [[0.0164, 0.0164], [-0.0156, -0.0156]], "spacing_A": 3.465, "rigid_binding_meV_per_A2": 13.87, "rise_of_second_sheet_by_the_dipole_eV": -0.093, "before_relaxing": {"symbols": ["Se", "In", "Se", "In", "Se", "Se", "In", "Se", "In", "Se", "Se", "In", "Se", "In", "Se", "S", "Pt", "Se", "S", "Pt", "Se", "S", "Pt", "Se", "S", "Pt", "Se"], "cell": [[7.099809, 0.0, 0.0], [3.549905, 6.148616, 0.0], [0.0, 0.0, 26.597052]], "positions": [[0.0, 0.0, 7.0], [2.366603, 0.0, 8.237844], [2.366603, 0.0, 10.748834], [4.733206, 4.099077, 12.42927], [0.0, 0.0, 13.744168], [3.549905, 2.049539, 7.0], [5.916508, 2.049539, 8.237844], [5.916508, 2.049539, 10.748834], [4.733206, 0.0, 12.42927], [3.549905, 2.049539, 13.744168], [7.099809, 4.099077, 7.0], [2.366604, 4.099077, 8.237844], [2.366604, 4.099077, 10.748834], [1.183301, 2.049539, 12.42927], [7.099809, 4.099077, 13.744168], [3.859904, 2.219539, 19.597052], [2.084952, 3.244308, 18.37289], [2.084953, 1.194769, 17.020168], [7.409809, 2.219539, 19.597052], [5.634857, 3.244308, 18.37289], [5.634857, 1.194769, 17.020168], [5.634857, 5.293847, 19.597052], [0.31, 0.17, 18.37289], [3.859905, 4.269077, 17.020168], [9.184761, 5.293847, 19.597052], [3.859904, 0.17, 18.37289], [7.409809, 4.269077, 17.020168]]}, "relaxed": {"symbols": ["Se", "In", "Se", "In", "Se", "Se", "In", "Se", "In", "Se", "Se", "In", "Se", "In", "Se", "S", "Pt", "Se", "S", "Pt", "Se", "S", "Pt", "Se", "S", "Pt", "Se"], "cell": [[7.099809, 0.0, 0.0], [3.549905, 6.148616, 0.0], [0.0, 0.0, 26.782602]], "positions": [[-0.000376, -0.000466, 7.004426], [2.367487, 0.001958, 8.204583], [2.367774, 0.001454, 10.724254], [4.724331, 4.098426, 12.382307], [0.002891, 0.000743, 13.687912], [3.548808, 2.050557, 7.0], [5.914614, 2.049678, 8.203397], [5.915066, 2.049554, 10.722806], [4.735542, 0.006885, 12.385476], [3.55164, 2.051682, 13.690136], [7.099102, 4.099805, 7.003156], [2.366607, 4.098266, 8.205147], [2.36572, 4.098414, 10.72572], [8.287379, 2.044148, 12.384728], [7.091811, 4.095607, 13.653818], [3.86313, 2.221478, 19.782602], [2.088498, 3.241973, 18.530579], [2.079504, 1.190481, 17.137463], [7.411531, 2.217586, 19.779137], [5.635676, 3.243914, 18.529147], [5.635183, 1.195871, 17.136264], [5.633941, 5.294823, 19.7798], [0.308659, 0.168241, 18.52495], [3.862067, 4.267684, 17.136282], [9.183866, 5.292883, 19.780406], [3.860106, 0.172491, 18.530554], [7.41639, 4.272023, 17.157704]]}}, "run_times": ["r²SCAN+rVV10 relaxation of a free sheet in VASP, on 8×8 k-points (5 atoms): 721 s on 16 vCPUs (AMD EPYC).", "r²SCAN and HSE06 bands of a free sheet in VASP, on 12×12 k-points (5 atoms): 525 s on 16 vCPUs (Intel Xeon).", "r²SCAN bands of a free sheet with spin–orbit coupling in VASP, on 24×24 k-points (5 atoms): 746 s on 16 vCPUs (AMD EPYC).", "r²SCAN+rVV10 relaxation of a free sheet in VASP, on 9×9 k-points (3 atoms): 334 s on 16 vCPUs (Intel Xeon).", "r²SCAN and HSE06 bands of a free sheet in VASP, on 18×18 k-points (3 atoms): 274 s on 16 vCPUs (AMD EPYC).", "r²SCAN bands of a free sheet with spin–orbit coupling in VASP, on 36×36 k-points (3 atoms): 374 s on 16 vCPUs (Intel Xeon).", "r²SCAN+rVV10 search for the stack's spacing in VASP, on 3×3 k-points (27 atoms): 511 s on 16 vCPUs (AMD EPYC).", "r²SCAN+rVV10 relaxation of the stack in VASP, on 3×3 k-points (27 atoms): 709 s on 16 vCPUs (AMD EPYC).", "r²SCAN+rVV10 energy and dipole of the stack in VASP, on 3×3 k-points (27 atoms): 329 s on 16 vCPUs (AMD EPYC).", "r²SCAN+rVV10 energy and dipole of the stack's lower sheet in VASP, on 3×3 k-points (15 atoms): 184 s on 16 vCPUs (AMD EPYC).", "r²SCAN+rVV10 energy and dipole of the stack's upper sheet in VASP, on 3×3 k-points (12 atoms): 104 s on 16 vCPUs (AMD EPYC)."]}